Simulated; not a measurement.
{"formula": "V5Mn", "space_group": "Imma", "property": "Bader charges", "method": {"name": "r²SCAN, with Bader's analysis of the density", "program": "our DFT code", "known_error": "In our tests on over 100 crystals, our DFT code's and VASP's mean charges of an element differed by 0.01 e in the median, and by about 0.3 e at most, in perchlorates, where our DFT code's match a calculation with all the electrons."}, "notes": ["Sites are numbered by element in the order of the structure's list, and are given only where an element's atoms differ by 0.05 e or more.", "A Bader charge is not an oxidation state: in a salt it's usually smaller, and in an alloy it also counts how the atoms share the space.", "Our own script averages the atoms' charges, and gives any maximum of the density on a bond between two like atoms of a non-metal or metalloid to those atoms.", "Electrons between the atoms, as in an electride, count as an atom's unless the density has a maximum there.", "The remaining notes are on the crystal's structure and ground state.", "r²SCAN can give a metal moments that are too large, or that the real one lacks, and can choose the wrong order."], "caution": "The crystal's structure or ground state is in some doubt; see the notes after the results.", "values": {"mean_charges_e": {"V": 0.17, "Mn": -0.87}, "charges_of_unlike_sites_e": {"V1": 0.07, "V2": 0.06, "V3": 0.35, "V4": 0.19, "V5": 0.2}, "mean_basin_volumes_Å3": {"V": 12.5, "Mn": 15.4}}, "structure": {"cell": {"a": 2.964, "b": 4.193, "c": 25.143}, "sites": [["V", "4e", 0, 0.25, 0.0407], ["V", "4e", 0, 0.25, 0.2096], ["V", "4e", 0, 0.25, 0.3749], ["V", "4e", 0, 0.25, 0.5422], ["V", "4e", 0, 0.25, 0.7078], ["Mn", "4e", 0, 0.25, 0.8751]], "relaxed_in": "r²SCAN", "starting_structure": "a calculated one from the Alexandria database"}, "ground_state": {"method": "r²SCAN", "program": "our DFT code", "energy_above_hull_meV_per_atom": 13, "magnetic_order": "antiferromagnetic", "kind_of_order_is_decided_in_this_method": false}, "notes_on_the_results": {"notes": ["The remaining notes are on the crystal's structure and ground state.", "The magnetic order is undecided, since the lowest states are too close to rank with confidence."]}, "run_times": {"this_property": ["Our DFT code, r²SCAN single point with Bader charges (24 atoms, 288 k-points, spin-polarised): 3.1 min on 16 vCPUs (Intel Xeon)."]}}